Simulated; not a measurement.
{"formula": "YCu2Zn2", "space_group": "P4/nmm", "property": "relaxed structure and formation energy", "method": {"name": "r²SCAN", "program": "dft", "known_error": "On alloys and other crystals with few anions or none in our tests, it missed measured formation enthalpies by 0.05 eV per atom and volumes by 1.5% on average. Its competing phases and elements may have used any of our builds. Put on one zero, their energies agreed within 0.13 meV per atom in nine of ten, but about one magnetic run in fifty ended in another state."}, "notes": ["The hull is built from a list of measured and predicted phases of these elements, in the same method. Most of those were relaxed by a learned potential and then loosely by DFT, which in a few left the potential's cell as it was.", "In our tests the cohesive energies of 22 transition metals missed by 0.4 eV per atom on average, and a compound carries its elements' errors in proportion.", "The states at the Fermi level are averaged over about 0.1 eV.", "A label such as Cu1 counts that element's sites, in the structure's order.", "The formation energy is relative to hcp Y (ferromagnetic in r²SCAN, unlike the real metal; the moments lower that metal by about 40 meV per Y atom), fcc Cu and hcp Zn.", "Our list of phases has no other structure of this formula, so none was compared."], "values": {"formation_energy_eV_per_atom": -0.26, "energy_above_hull_meV_per_atom": 67, "cohesive_energy_eV_per_atom": 3.23, "band_gap_eV": 0.0, "states_at_fermi_level_per_eV_per_atom": 0.47, "unenhanced_sommerfeld_coefficient_mJ_per_K2_per_mol_of_atoms": 1.11, "density_g_per_cm3": 6.93, "volume_Å3_per_atom": 16.62, "magnetic_order": "none", "dimensions_of_bonding": 3, "is_polar": false, "nearest_neighbours_Å": {"Cu–Zn": 2.42, "Y–Cu": 3.01}, "neighbours": {"Y": "8 Cu (4 at 3.01 and 4 at 3.35 Å) and 8 Zn (4 at 3.06 and 4 at 3.31 Å)", "Cu1": "4 Zn at 2.44 Å, 4 Cu at 2.78 Å and 4 Y at 3.35 Å [distorted cuboctahedron]", "Cu2": "5 Zn (1 at 2.42 and 4 at 2.48 Å) and 4 Y at 3.01 Å", "Zn1": "4 Cu at 2.48 Å, 4 Zn at 2.78 Å and 4 Y at 3.31 Å [distorted cuboctahedron]", "Zn2": "5 Cu (1 at 2.42 and 4 at 2.44 Å) and 4 Y at 3.06 Å"}, "shortest_distances_of_other_pairs_Å": {"Y–Y": 3.93}, "lowest_mixture_of_other_formulas": [{"formula": "YCu3Zn2", "space_group": "Cmmm", "share_of_atoms": 0.8, "formation_energy_eV_per_atom": -0.295, "structure_is_by_analogy": true}, {"formula": "YZn2", "space_group": "Imma", "share_of_atoms": 0.2, "formation_energy_eV_per_atom": -0.453, "structure_is_by_analogy": true}], "energy_above_that_mixture_meV_per_atom": 67}, "structure": {"origin_choice": 2, "cell": {"a": 3.933, "c": 10.746}, "sites": [["Y", "2c", 0.25, 0.25, 0.2524], ["Cu", "2a", 0.75, 0.25, 0], ["Cu", "2c", 0.25, 0.25, 0.6413], ["Zn", "2b", 0.75, 0.25, 0.5], ["Zn", "2c", 0.25, 0.25, 0.866]], "relaxed_in": "r²SCAN", "before_relaxation": {"source": "a calculated one from the Alexandria database", "space_group": "P4/nmm", "origin_choice": 2, "cell": {"a": 4.051, "c": 10.498}, "sites": [["Y", "2c", 0.25, 0.25, 0.2486], ["Cu", "2a", 0.75, 0.25, 0], ["Cu", "2c", 0.25, 0.25, 0.6388], ["Zn", "2b", 0.75, 0.25, 0.5], ["Zn", "2c", 0.25, 0.25, 0.8676]]}}, "notes_on_the_results": {"notes": ["DFT reaches this structure both by itself and after a learned potential has taken the relaxation's first steps. No distortion of lower symmetry was looked for, except any that an order of spins or orbitals brings, so the crystal may be unstable against one.", "No lower state came from starting with parallel or opposed spins."]}, "run_times": {"relaxation_and_ground_state": ["The learned potential PET-MAD, first guess at the structure, which DFT may not use (10 atoms): 11 s on 4 vCPUs (AMD EPYC).", "r²SCAN single point, 12 runs: from 9 s (10 atoms, 200 k-points, light settings) to 52 s (20 atoms, 98 k-points, spin-polarised, light settings) on 4 vCPUs (Intel Xeon), summing to 5.2 min.", "r²SCAN single point, 2 runs (20 atoms, spin-polarised, light settings): 15 s (100 k-points) and 28 s (128 k-points) on 16 vCPUs (Intel Xeon).", "r²SCAN relaxation, 3 runs (10 atoms): from 7 s (256 k-points, 2 steps) to 19 s (576 k-points, 7 steps) on 16 vCPUs (Intel Xeon), summing to 39 s.", "r²SCAN relaxation (10 atoms, 100 k-points, 5 steps): 16 s on 4 vCPUs (Intel Xeon).", "r²SCAN single point with band energies (10 atoms, 256 k-points, bands at 146 k-points): 26 s on 16 vCPUs (Intel Xeon).", "Together these used 51 vCPU-minutes."]}}